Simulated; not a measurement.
{"material": "amorphous SiO₂/largely crystalline HfO₂ with an oxide layer of 75% Al and 25% Ce", "family": "dipole layers between amorphous silica and largely crystalline hafnia", "design": {"dopant": "Al", "codopant": "Ce", "share": 25}, "added_cations_1e14_per_cm2": {"Al": 5.44, "Ce": 1.81}, "method": "Learned potentials made this structure. NEP89 quenched the two films, and PET-MAD relaxed them, and then, with every mass set to 25 u, melted the middle of the stack at 5000 K, held it at 3200 K for 4.5 ps, cooled it to 1400 K in 9 ps and then to 100 K, and relaxed it. r²SCAN at 500 eV (PAW, Γ point, dipole correction) then relaxed it for up to 12 steps, towards 0.12 eV/Å. Atoms tagged 0 stayed where the potentials put them, and those tagged 2 moved as one body. The undoped stacks' and crystalline oxides' values were calculated beforehand in the DFT code, with the same PAW files. A threshold shift is the vacuum step of a blank, which is the same stack with a layer of HfO₂, less this stack's.", "check_against_measurements": "This method missed its check: for six elements, differences between mean shifts were 0.32 V off, where 0.25 was allowed and predicting no change gives 0.44. That supports a large change's direction, and not its size. The other quantities are unchecked. Measured with Al alone, in other stacks: +40 mV for each 10¹⁴/cm² (Suarez-Segovia et al., IEEE Electron Device Letters), and +0.12 V for 0.56 nm of its oxide (Zheng et al., IEEE Transactions on Electron Devices, 2022). No measured shift was compared for Ce.", "limits": "There is no silicon channel, gate metal or fixed charge, and the layer was put at the interface by hand. The potentials have no explicit long-range electrostatics. PET-MAD's energies favour large dipoles more than r²SCAN's do, so it probably exaggerates differences between layers. The slab's free faces can set its gap. The melt's height is fixed by an assumed volume for each oxide, which the added thickness mostly repeats.", "note": "This is one small glass. Its step scatters from glass to glass by 0.6 to 1.2 V, depending on the layer, so only the mean of many is a prediction. A state's shares are as the DFT code divides it among the atoms, and another division would give other shares.", "zero_of_the_shifts": "The blank only adds HfO₂ to HfO₂, which should shift nothing, yet its vacuum step lies 0.26 ± 0.05 V from that of the stack with no layer, for an unknown cause. So the zero of these shifts is unsure by about that much, and those from the blank were mostly more negative than the measured ones. This layer's mean shift is negative from the blank and positive from the stack with no layer, so the calculation doesn't show which way it moves a threshold.", "threshold_shift_of_all_cells_V": {"mean": -0.021, "standard_error": 0.073, "cells": 122, "mean_from_the_stack_with_no_layer": 0.248}, "r2SCAN": {"vacuum_step_hafnia_less_silica_eV": -1.519, "slab_gap_eV": 1.578, "highest_filled_state_shares": {"O": 0.94, "Si": 0.03, "Hf": 0.0, "Ce": 0.02, "Al": 0.01}, "lowest_empty_state_shares": {"O": 0.03, "Si": 0.0, "Hf": 0.0, "Ce": 0.97, "Al": 0.0}, "threshold_shift_V": -0.031, "largest_force_left_eV_per_angstrom": 0.056, "dopants": {"Al": {"effective_coordination_number": 3.93, "oxygen_bond_angstrom": 1.765, "share_of_its_oxygens_on_Si": 0.33, "share_of_its_oxygens_on_Hf": 0.62}, "Ce": {"effective_coordination_number": 4.38, "oxygen_bond_angstrom": 2.192, "share_of_its_oxygens_on_Si": 0.67, "share_of_its_oxygens_on_Hf": 0.44}}, "Si_O_Si_bridges": 41, "oxygens_on_one_Si": 14, "O_O_bonds": 0}, "structure_from_the_learned_potentials": {"cell_angstrom": [10.5, 10.5, 29.0], "elements": "O O Si O O O O O O O Si O O O Si Si O O Si Si O O Si Si O O Si O Si Si O Si Si Si Si Si O Si Si O Si O Si O O O O O Si O O O O O O Si O O O O O O O Si O O Si O O O O O Hf O O Hf O O O O O Hf Hf Hf O Hf O O O O Hf O O O Hf O O Hf Hf O O O O O O O Hf O O O Hf Hf Hf O O O O O O O O Hf O O O Hf Hf Hf O Hf O Hf O O Hf O O O O Hf Hf Hf O O O O Ce O O Al O O Al O O Al Al O Al O O Al O O Ce", "tags": "010111010010110100001001011111000111000000000101000011110111110111111000211212212211112222212211112211211212211121122121221121121222211211221221111111111111111111111", "positions_angstrom": [[8.918, 8.432, 8.461], [3.29, 0.456, 12.205], [9.775, 1.052, 7.227], [7.93, 10.193, 10.229], [9.496, 8.19, 11.16], [5.624, 0.723, 11.101], [4.837, 8.443, 8.059], [9.368, 9.127, 13.618], [6.283, 1.078, 8.675], [0.777, 1.049, 6.64], [8.554, 9.34, 15.051], [5.702, 6.305, 5.631], [1.122, 10.265, 10.705], [4.96, 6.56, 10.058], [7.134, 6.383, 6.503], [2.59, 9.815, 11.284], [3.78, 4.45, 5.376], [2.109, 9.531, 5.515], [1.842, 8.138, 6.356], [5.511, 2.351, 8.029], [5.284, 1.907, 13.431], [2.535, 3.349, 7.329], [4.111, 5.93, 6.026], [8.063, 3.907, 10.552], [6.579, 3.515, 7.806], [2.55, 8.46, 12.142], [0.595, 1.12, 9.987], [3.694, 3.082, 11.772], [9.57, 7.782, 12.74], [8.429, 8.653, 10.013], [4.159, 5.885, 7.65], [8.142, 3.76, 7.529], [2.794, 3.078, 8.899], [10.32, 3.098, 12.282], [2.57, 4.214, 11.497], [8.376, 5.628, 14.527], [8.94, 2.442, 6.928], [2.239, 0.499, 6.213], [9.228, 8.556, 6.87], [8.087, 7.658, 6.101], [5.133, 6.892, 8.494], [8.111, 5.044, 6.503], [3.501, 2.99, 6.065], [4.367, 2.756, 9.098], [4.866, 2.257, 6.555], [10.417, 2.038, 11.08], [2.849, 6.98, 5.708], [6.85, 4.985, 10.975], [3.508, 9.333, 8.388], [3.264, 0.193, 7.494], [6.653, 6.576, 8.045], [2.259, 8.384, 7.925], [7.198, 7.677, 10.378], [3.332, 5.444, 12.256], [1.183, 3.988, 12.289], [4.89, 0.589, 12.529], [0.204, 7.961, 6.413], [2.371, 4.314, 9.88], [7.472, 2.397, 10.638], [5.874, 6.892, 12.561], [5.46, 9.782, 13.185], [0.453, 7.032, 13.052], [8.663, 4.085, 9.039], [6.888, 0.936, 10.179], [3.513, 9.616, 9.952], [9.122, 4.097, 11.76], [6.264, 6.563, 11.046], [1.891, 1.825, 9.342], [9.729, 4.857, 14.76], [9.102, 10.183, 6.618], [2.8, 1.732, 5.282], [9.939, 0.973, 8.847], [10.316, 8.055, 23.291], [5.041, 0.168, 20.053], [8.492, 2.819, 19.304], [6.816, 2.807, 23.293], [6.863, 0.577, 18.204], [1.569, 4.1, 23.665], [3.316, 1.332, 21.904], [3.29, 7.695, 18.342], [10.314, 9.306, 21.707], [3.316, 2.806, 23.291], [4.964, 1.517, 17.768], [10.428, 9.573, 19.436], [0.874, 0.317, 15.635], [8.558, 6.576, 18.03], [8.566, 1.661, 23.718], [3.316, 6.583, 21.906], [6.817, 6.582, 21.905], [8.565, 9.35, 23.665], [8.566, 5.47, 22.193], [8.523, 10.394, 20.041], [10.317, 6.584, 21.902], [1.565, 1.659, 23.716], [1.476, 1.35, 17.4], [5.072, 5.22, 20.141], [6.754, 5.287, 18.176], [10.344, 4.216, 19.514], [3.316, 8.056, 23.292], [5.066, 1.66, 23.717], [1.624, 10.259, 20.197], [5.064, 6.657, 16.74], [10.316, 1.333, 21.905], [1.819, 4.889, 15.702], [8.619, 0.434, 15.337], [5.067, 6.91, 23.717], [6.103, 4.885, 16.193], [6.815, 9.305, 21.709], [10.315, 4.057, 21.711], [4.397, 9.955, 17.413], [3.796, 8.263, 16.43], [6.614, 9.478, 19.601], [6.818, 8.055, 23.292], [9.849, 7.81, 18.883], [6.984, 7.813, 18.529], [5.062, 4.1, 23.666], [8.563, 4.102, 23.667], [4.457, 4.458, 15.064], [6.816, 1.333, 21.905], [3.14, 1.327, 18.8], [8.568, 6.909, 23.718], [5.066, 0.219, 22.192], [8.598, 5.384, 19.957], [1.204, 2.867, 18.863], [3.316, 4.056, 21.707], [3.103, 3.555, 19.545], [6.756, 3.904, 19.618], [1.565, 0.22, 22.19], [3.18, 2.242, 16.507], [5.066, 5.47, 22.193], [5.065, 9.35, 23.666], [8.565, 0.221, 22.192], [6.816, 4.055, 21.709], [1.596, 5.041, 20.081], [3.386, 9.587, 19.373], [1.564, 9.35, 23.663], [1.961, 8.112, 15.636], [4.999, 8.251, 19.977], [3.316, 9.304, 21.708], [10.316, 2.806, 23.293], [5.063, 6.673, 18.771], [1.565, 5.47, 22.193], [1.565, 6.91, 23.717], [7.908, 6.132, 16.064], [10.026, 0.668, 18.193], [6.028, 3.026, 16.928], [2.421, 6.944, 13.602], [7.119, 8.614, 14.94], [7.034, 4.666, 14.333], [5.855, 8.24, 13.76], [8.456, 6.704, 13.315], [10.039, 5.075, 17.679], [0.71, 9.167, 16.257], [5.146, 2.741, 19.45], [1.488, 9.655, 17.844], [10.053, 1.417, 15.088], [0.212, 4.388, 16.094], [4.331, 7.783, 14.556], [8.446, 1.183, 18.689], [10.062, 2.302, 13.62], [3.641, 4.544, 17.934], [3.19, 4.01, 16.247], [9.536, 8.592, 16.193], [0.12, 2.624, 16.33], [5.198, 3.916, 12.968]]}, "structure_after_r2SCAN": {"cell_angstrom": [10.5, 10.5, 29.0], "elements": "O O Si O O O O O O O Si O O O Si Si O O Si Si O O Si Si O O Si O Si Si O Si Si Si Si Si O Si Si O Si O Si O O O O O Si O O O O O O Si O O O O O O O Si O O Si O O O O O Hf O O Hf O O O O O Hf Hf Hf O Hf O O O O Hf O O O Hf O O Hf Hf O O O O O O O Hf O O O Hf Hf Hf O O O O O O O O Hf O O O Hf Hf Hf O Hf O Hf O O Hf O O O O Hf Hf Hf O O O O Ce O O Al O O Al O O Al Al O Al O O Al O O Ce", "tags": "010111010010110100001001011111000111000000000101000011110111110111111000211212212211112222212211112211211212211121122121221121121222211211221221111111111111111111111", "positions_angstrom": [[8.918, 8.432, 8.461], [3.299, 0.223, 12.312], [9.775, 1.052, 7.227], [7.793, 10.134, 10.253], [9.516, 8.243, 11.12], [5.515, 0.991, 11.07], [4.837, 8.443, 8.059], [9.139, 9.219, 13.516], [6.283, 1.078, 8.675], [0.777, 1.049, 6.64], [8.41, 9.409, 14.989], [5.702, 6.305, 5.631], [1.103, 10.324, 10.749], [4.943, 6.566, 10.055], [7.134, 6.383, 6.503], [2.548, 9.742, 11.256], [3.78, 4.45, 5.376], [2.109, 9.531, 5.515], [1.842, 8.138, 6.356], [5.511, 2.351, 8.029], [5.198, 1.73, 13.524], [2.535, 3.349, 7.329], [4.111, 5.93, 6.026], [8.03, 3.893, 10.527], [6.579, 3.515, 7.806], [2.436, 8.29, 11.929], [0.614, 1.158, 9.966], [3.483, 2.924, 11.869], [9.489, 7.869, 12.704], [8.393, 8.63, 10.002], [4.159, 5.885, 7.65], [8.142, 3.76, 7.529], [2.794, 3.078, 8.899], [10.287, 3.188, 12.232], [2.518, 4.177, 11.518], [8.3, 5.617, 14.355], [8.94, 2.442, 6.928], [2.239, 0.499, 6.213], [9.228, 8.556, 6.87], [8.087, 7.658, 6.101], [5.133, 6.892, 8.494], [8.111, 5.044, 6.503], [3.501, 2.99, 6.065], [4.367, 2.756, 9.098], [4.866, 2.257, 6.555], [10.511, 2.209, 10.983], [2.849, 6.98, 5.708], [6.761, 4.903, 10.935], [3.508, 9.333, 8.388], [3.264, 0.193, 7.494], [6.653, 6.576, 8.045], [2.259, 8.384, 7.925], [7.246, 7.565, 10.397], [3.396, 5.346, 12.236], [1.106, 4.156, 12.309], [4.9, 0.492, 12.478], [0.204, 7.961, 6.413], [2.353, 4.284, 9.902], [7.55, 2.351, 10.631], [5.834, 6.812, 12.562], [5.713, 9.673, 12.774], [0.365, 7.222, 13.201], [8.663, 4.085, 9.039], [6.843, 0.944, 10.187], [3.504, 9.651, 9.942], [9.066, 4.159, 11.735], [6.237, 6.504, 11.048], [1.927, 1.786, 9.29], [9.653, 4.841, 14.568], [9.102, 10.183, 6.618], [2.8, 1.732, 5.282], [9.939, 0.973, 8.847], [10.216, 8.157, 23.07], [4.948, 0.268, 19.808], [8.398, 2.913, 19.103], [6.715, 2.909, 23.072], [6.777, 0.682, 18.016], [1.468, 4.202, 23.444], [3.216, 1.434, 21.683], [3.236, 7.775, 18.183], [10.214, 9.408, 21.486], [3.216, 2.908, 23.07], [4.85, 1.578, 17.704], [10.324, 9.65, 19.256], [0.779, 0.328, 15.465], [8.515, 6.68, 17.832], [8.466, 1.763, 23.497], [3.216, 6.685, 21.685], [6.717, 6.684, 21.684], [8.464, 9.452, 23.444], [8.466, 5.572, 21.972], [8.432, 10.499, 19.83], [10.216, 6.686, 21.681], [1.464, 1.761, 23.495], [1.396, 1.388, 17.244], [4.995, 5.334, 19.909], [6.696, 5.473, 18.001], [10.226, 4.291, 19.306], [3.216, 8.158, 23.072], [4.965, 1.762, 23.496], [1.52, 10.342, 19.994], [4.953, 6.706, 16.528], [10.215, 1.435, 21.684], [1.766, 4.898, 15.495], [8.511, 0.5, 15.285], [4.966, 7.012, 23.496], [6.05, 4.963, 16.066], [6.715, 9.407, 21.488], [10.215, 4.159, 21.49], [4.313, 10.028, 17.252], [3.71, 8.348, 16.272], [6.542, 9.582, 19.387], [6.717, 8.157, 23.071], [9.798, 7.875, 18.732], [6.931, 7.951, 18.295], [4.961, 4.202, 23.445], [8.462, 4.204, 23.446], [4.443, 4.389, 14.955], [6.716, 1.435, 21.685], [3.011, 1.366, 18.648], [8.468, 7.011, 23.497], [4.966, 0.321, 21.972], [8.528, 5.496, 19.735], [1.093, 2.926, 18.683], [3.215, 4.158, 21.487], [2.962, 3.636, 19.374], [6.604, 3.961, 19.316], [1.464, 0.322, 21.969], [3.141, 2.254, 16.354], [4.965, 5.572, 21.972], [4.965, 9.452, 23.445], [8.464, 0.323, 21.972], [6.715, 4.157, 21.489], [1.478, 5.13, 19.87], [3.281, 9.642, 19.207], [1.464, 9.452, 23.443], [1.88, 8.113, 15.518], [4.948, 8.353, 19.813], [3.216, 9.406, 21.487], [10.216, 2.908, 23.072], [5.046, 6.811, 18.588], [1.465, 5.572, 21.972], [1.464, 7.012, 23.497], [7.839, 6.167, 15.864], [9.942, 0.741, 18.001], [6.051, 3.204, 17.085], [2.368, 6.903, 13.509], [6.969, 8.687, 14.933], [6.973, 4.63, 14.195], [5.825, 8.231, 13.656], [8.385, 6.734, 13.179], [9.966, 5.151, 17.454], [0.624, 9.186, 16.101], [4.966, 2.814, 19.385], [1.403, 9.706, 17.667], [9.967, 1.438, 14.97], [0.148, 4.428, 15.91], [4.218, 7.99, 14.365], [8.366, 1.283, 18.473], [9.991, 2.288, 13.49], [3.52, 4.554, 17.746], [3.116, 4.011, 16.085], [9.433, 8.627, 16.076], [0.07, 2.668, 16.164], [5.147, 3.72, 12.905]]}, "run_times": ["melt and quench of 2 cells with the learned potential PET-MAD, 64 runs (165 atoms): 2,062 to 5,563 s each on 4 vCPUs (AMD EPYC, Intel Xeon).", "r²SCAN relaxation, 128 runs (165 atoms): 349 to 7,947 s each on 16 vCPUs (AMD EPYC, Intel Xeon).", "HSE06 single point, 4 runs (165 atoms): 695 to 924 s each on 16 vCPUs (AMD EPYC)."]}